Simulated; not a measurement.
{"formula": "CaSi2O5", "space_group": "P-1", "property": "point defect", "of": {"defect": "Ni on Ca's site", "site": ["Ca", "2i", 0.113, 0.5291, 0.2134]}, "method": {"name": "r²SCAN supercell at one k-point, searched from several starting structures in PBEsol, corrected for its size, and set against HSE06's band edges", "program": "VASP 6.6.1, with our DFT code for the band edges and the permittivity, and pydefect 0.10.1 for the correction", "known_error": "Twenty-nine levels of Ti to Cu, nearly all in tetrahedral semiconductors, were 0.2 eV from measured ones on average, but both in gaps of over 3.5 eV were 0.8 too high; formation energies were 0.5 eV off for Schottky and Frenkel pairs, nearly all in halides, and a like calculation of neutral oxygen vacancies was 0.8 eV off."}, "notes": ["An electron that might trap itself beside it wasn't sought. Only the nearest neighbours are listed, so longer bonds may be left out.", "The remaining notes are on the crystal's structure and ground state.", "The measured crystal that matches it was made under high pressure, and may be only metastable at normal pressure.", "The gap in r²SCAN is typically 20 to 30% too narrow, by our tests."], "caution": "Some of these results are doubtful; see the notes after them.", "values": {"stable_charges": null, "transition_levels": null, "formation_energy_with_fermi_level_at_valence_band_top_eV": null, "formation_energy_with_fermi_level_in_mid_gap_eV": null}, "structure": {"cell": {"a": 6.52, "b": 7.243, "c": 7.55, "alpha": 69.52, "beta": 81.62, "gamma": 84.79}, "sites": [["Ca", "2i", 0.113, 0.5291, 0.2134], ["Ca", "2i", 0.318, 0.9587, 0.3202], ["Si", "1a", 0, 0, 0], ["Si", "1h", 0.5, 0.5, 0.5], ["Si", "2i", 0.1581, 0.1841, 0.5785], ["Si", "2i", 0.3, 0.7468, 0.778], ["Si", "2i", 0.3739, 0.3015, 0.93], ["O", "2i", 0.025, 0.8477, 0.2417], ["O", "2i", 0.0696, 0.199, 0.387], ["O", "2i", 0.1204, 0.8054, 0.9339], ["O", "2i", 0.2167, 0.496, 0.9002], ["O", "2i", 0.2496, 0.3998, 0.5386], ["O", "2i", 0.2537, 0.1002, 0.9853], ["O", "2i", 0.3263, 0.9985, 0.6338], ["O", "2i", 0.3846, 0.6893, 0.5809], ["O", "2i", 0.4499, 0.6573, 0.2554], ["O", "2i", 0.4779, 0.2761, 0.1231]], "relaxed_in": "r²SCAN", "starting_structure": "a measured one from the Crystallography Open Database"}, "ground_state": {"method": "r²SCAN", "program": "our DFT code", "energy_above_hull_meV_per_atom": 62, "magnetic_order": "none"}, "notes_on_the_results": {"notes": ["Charges from +2 to −2 were calculated, in a supercell of 128 atoms whose images lie 10.4 Å apart. There, at one mean-value k-point, away from Γ, VASP relaxed 27 defect structures with PBEsol, and then, with r²SCAN, the best at each charge that the defect held. A relaxation stops, often at its first step in the second functional, once it is predicted to gain under 4 meV more in the first or 8 meV in the second, and that gain is counted. One that runs out of steps may have up to 50 meV left. The size correction (after Kumagai and Oba) uses a static permittivity of 8.5 to 10.2 by axis. Of two sites it is on the one that is lowest at a charge of 0, by 0.25 eV in PBEsol. Its other charges were started only there, and on another site its levels may differ.", "The band edges are HSE06's, by our DFT code, 6.9 eV apart. Aligned by the mean electrostatic potential, HSE06's valence-band top lies 0.86 eV below r²SCAN's, and its conduction-band bottom 0.22 eV above r²SCAN's, whose gap is 5.85 eV with the supercell's settings. Unless it is said below, a deep level stays put while those edges move, so its depth changes by that edge's shift.", "The defect's levels aren't settled, since at a charge of 0 and −2 a run didn't finish or didn't settle.", "The study goes on without counting those runs of the defect, so none of the numbers below is settled. As the Fermi level rises through the gap, the defect's charge goes from +1 to 0, then −1, then −2. (+1/0) lies 0.71 eV above the valence-band top and 6.22 eV below the conduction-band bottom. (0/−1) lies 4.61 eV above the valence-band top and 2.33 eV below the conduction-band bottom. (−1/−2) lies 5.83 eV above the valence-band top and 1.11 eV below the conduction-band bottom.", "At a charge of 0, with two unpaired electrons and 88% of the atoms' spin on one Ni, it has 5 O at 2.04 to 2.54 Å, where Ca had 7 O at 2.31 to 2.56 Å (of which 2 O are now 2.99 to 3.26 Å away), and lies 0.5 Å off the site. At a charge of −1, with one unpaired electron and 96% of the atoms' spin on one Ni, it has 4 O at 2.07 to 2.29 Å, where Ca had 7 O at 2.31 to 2.56 Å (of which 3 O are now 2.69 to 3.13 Å away), and lies 0.4 Å off the site. At a charge of +1, with three unpaired electrons and 63% of the atoms' spin on one Ni, it has 5 O at 1.98 to 2.31 Å, where Ca had 7 O at 2.31 to 2.56 Å (of which 2 O are now 2.96 to 3.28 Å away), and lies 0.5 Å off the site. At a charge of −2, it has 3 O at 1.83 to 2.27 Å, where Ca had 7 O at 2.31 to 2.56 Å (of which 5 O are now 2.88 to 3.97 Å away), and lies 1.7 Å off the site.", "Formation energy, not settled: 1.12 eV with the Fermi level in mid-gap (0.41 eV at the valence-band top and −2.32 eV at the conduction-band bottom), under the conditions of growth that favour the defect most, with chemical potentials, counted from the elements at 0 K, of −1.33 eV for Ni and −6.22 eV for Ca, in equilibrium with solid CaSiO₃ from the Materials Project and solid CaNiSi₂O₆ from the Materials Project. Where the energy is below zero, the defect would form until it had moved the Fermi level. These energies put the crystal 62 meV per atom above its competing phases of other formulas, so it is taken as level with them, which narrows the chemical potentials' range or fixes them.", "At a charge of −1 the defect can capture a hole from the valence-band top, which frees 4.61 eV. Its luminescence isn't settled, since its levels aren't, so these numbers are only for information. The atoms then move, by 1.9 amu^½ Å in mass-weighted distance, and give 1.03 eV to phonons, so the emission peaks at 3.57 eV. Of that relaxation, 0.40 eV is the correction for the cell's size, mostly for the ions' polarisation beyond it. The motion and its forces are only those within the cell. By the forces that set off that motion, the phonons' mean energy is 76 meV, and so the Huang–Rhys factor is 14. That makes the band 0.66 eV wide at half its height in the cold, and 0.70 eV at 300 K. The two states' parabolas cross 3.1 eV up, which is the classical barrier to capture without light. Any error in HSE06's gap passes into these energies.", "At a charge of 0 and −2 at least one starting structure didn't settle, or rearranged the whole cell, and is left out. Where Ni has a partly filled d or f shell, its levels are less sure, since r²SCAN misplaces such a shell. The spin isn't settled, since with one unpaired electron the charge of +1 lies only about 0.08 eV higher than with three.", "Another form of this crystal is 1 meV per atom lower, so this one may be unstable to a distortion that this supercell can't hold."]}, "run_times": {"this_property": ["Our DFT code, r²SCAN single point (32 atoms, 36 k-points): 7 s on 16 vCPUs (AMD EPYC).", "Our DFT code, HSE06 single point with band energies (32 atoms, 18 k-points, bands at 2 k-points): 1.8 min on 16 vCPUs (AMD EPYC).", "Our DFT code, r²SCAN single point with band energies (32 atoms, 60 k-points, bands at 4 k-points): 11 s on 16 vCPUs (AMD EPYC).", "Our DFT code, r²SCAN DFPT Γ-point phonons, permittivity and Born charges with their ground state (32 atoms, 36 k-points, further k-points of its own for the field's response): 86 s on 16 vCPUs (AMD EPYC).", "pydefect, finite-size charge corrections, 26 runs: 2 to 4 s each on 4 vCPUs (AMD EPYC), summing to 68 s.", "Its runs, timed or not, include those on the perfect crystal, and any on an element, but not those behind its hull of competing phases."]}}